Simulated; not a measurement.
{"formula": "Sr2Pd5Ag12", "space_group": "R-3m", "property": "Bader charges", "method": {"name": "r²SCAN, with Bader's analysis of the density", "program": "our DFT code", "known_error": "In our tests on over 100 crystals, our DFT code's and VASP's mean charges of an element differed by 0.01 e in the median, and by about 0.3 e at most, in perchlorates, where our DFT code's match a calculation with all the electrons."}, "notes": ["Sites are numbered by element in the order of the structure's list, and are given only where an element's atoms differ by 0.05 e or more.", "A Bader charge is not an oxidation state: in a salt it's usually smaller, and in an alloy it also counts how the atoms share the space.", "Our own script averages the atoms' charges, and gives any maximum of the density on a bond between two like atoms of a non-metal or metalloid to those atoms.", "Electrons between the atoms, as in an electride, count as an atom's unless the density has a maximum there."], "structure": {"cell": {"a": 9.503, "c": 13.925}, "sites": [["Sr", "6c", 0, 0, 0.3253], ["Pd", "6c", 0, 0, 0.0991], ["Pd", "9d", 0.5, 0, 0.5], ["Ag", "18f", 0.2924, 0, 0], ["Ag", "18h", 0.1659, 0.8341, 0.181]], "relaxed_in": "r²SCAN", "starting_structure": "a calculated one from the Alexandria database"}, "values": {"mean_charges_e": {"Sr": 1.44, "Pd": -0.29, "Ag": -0.12}, "charges_of_unlike_sites_e": {"Pd1": -0.24, "Pd2": -0.33, "Ag1": -0.09, "Ag2": -0.15}, "mean_basin_volumes_Å3": {"Sr": 19.3, "Pd": 18.0, "Ag": 19.5}}, "ground_state": {"method": "r²SCAN", "program": "our DFT code", "energy_above_hull_meV_per_atom": 34, "magnetic_order": "none"}, "run_times": {"this_property": ["Our DFT code, r²SCAN single point with Bader charges (19 atoms, 7×7×7 k-mesh): 36 s on 16 vCPUs (Intel Xeon)."]}}